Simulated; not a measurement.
{"formula": "La6Ag3Al", "space_group": "P2_1/m", "property": "plasma frequency and Fermi velocity", "method": {"name": "r²SCAN", "program": "The DFT code and BoltzTraP2 26.3.1", "known_error": "In our tests on 28 metals, its plasma frequencies missed the measured ones by 13% in the median and were mostly too high, most of all in the magnets Fe and FeSn, at 1.7 and 2.6 times the measured."}, "notes": ["BoltzTraP2 interpolated the bands from 5580 irreducible k-points. The sums over the Fermi surface are at 300 K, without spin–orbit coupling. The plasma frequency is Drude's, unscreened. All electrons are taken to have one mean free path λ, which isn't calculated. Correlations that make electrons heavier are left out."], "values": {"plasma_frequency_eV": 1.57, "rms_fermi_velocity_1e5_m_per_s": 1.71, "resistivity_times_mean_free_path_1e-16_ohm_m2": 37.5, "lowest_plasma_frequency_eV": 1.36, "highest_plasma_frequency_eV": 1.84, "resistivity_times_mean_free_path_along_best_axis_1e-16_ohm_m2": 29.1, "resistivity_times_mean_free_path_along_worst_axis_1e-16_ohm_m2": 47.6}, "structure": {"cell": {"a": 9.649, "b": 5.257, "c": 11.964, "beta": 103.21}, "sites": [["La", "2e", 0.014, 0.25, 0.0991], ["La", "2e", 0.146, 0.25, 0.6966], ["La", "2e", 0.355, 0.25, 0.3508], ["La", "2e", 0.6098, 0.25, 0.1591], ["La", "2e", 0.627, 0.25, 0.8911], ["La", "2e", 0.7518, 0.25, 0.4973], ["Ag", "2e", 0.0323, 0.25, 0.3774], ["Ag", "2e", 0.2741, 0.25, 0.966], ["Ag", "2e", 0.8621, 0.25, 0.7634], ["Al", "2e", 0.4476, 0.25, 0.6307]], "relaxed_in": "r²SCAN", "starting_structure": "a calculated one from the Alexandria database"}, "ground_state": {"method": "r²SCAN", "program": "dft", "energy_above_hull_meV_per_atom": 42, "magnetic_order": "none"}, "notes_on_the_results": {"notes": ["The plasma frequency is 1.84 eV along b, 1.47 at 8° from a and 1.36 at 8° from the normal to the ab plane, with a root mean square of 1.57. On their own k-mesh, these sums have 0.95 states per eV and atom at the Fermi level.", "The resistivity times λ is 29.1 × 10⁻¹⁶ Ω m² along b, 40.4 at 3° from a and 47.6 at 3° from the normal to the ab plane, with a harmonic mean of 37.5."]}, "run_times": {"this_property": ["r²SCAN single point with band energies, 18 runs (20 atoms, 80 k-points): from 50 s (bands at 39 k-points) to 5.8 min (bands at 930 k-points) on 16 vCPUs, summing to 47 min.", "BoltzTraP2, band interpolation and Boltzmann transport, 5 runs (20 atoms, 15 bands): from 2 s (39 irreducible k-points) to 27 s (1,950 irreducible k-points) on 4 vCPUs (AMD EPYC), summing to 41 s.", "BoltzTraP2, band interpolation and Boltzmann transport (20 atoms, 15 bands, 5,580 irreducible k-points): 85 s on 32 vCPUs (Intel Xeon).", "Together these used 13 vCPU-hours."]}}